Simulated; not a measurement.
{"property": "binding energies and charge levels of a defect pair", "host": "α-Al₂O₃", "formula": "Al2O3", "space_group": "R-3c", "defect": "C on a site of Al next to a vacancy of O", "symbol": "C_Al–v_O", "method": "The defects' values and the gaps are calculated by DFT, and not measured. The main ones are the hybrid HSE06's, with PBE0's and r²SCAN's beside them where those were obtained. The program is the DFT code, a plane-wave PAW code, at 420 eV, with one mean-value k-point in each supercell. In every functional the cell is held at r²SCAN's lattice, and the host's sites and the distances between them are r²SCAN's. At each charge r²SCAN relaxed many starts in the small cell (sites, bonds made or broken, spins and random moves), and the best of those in the main cell. HSE06 then relaxed the best few at the charges that might be stable, with further starts where a carrier might settle on one atom. PBE0, whose gap is wider, relaxed HSE06's lowest states again. Charged cells have Kumagai and Oba's correction (Phys. Rev. B 89, 195205), by our own code, with the static permittivity. Band edges are the perfect crystal's in the same functional, a hybrid's from a coarse mesh plus r²SCAN's change to a fine one, and they aren't shifted to the measured gap. As a check of the size, r²SCAN's lowest structures were relaxed again in the large cell. There is no spin–orbit coupling, dispersion term or vibrational energy. Each run's spin is collinear and fixed. Open shells with no net spin were tried only on dangling bonds in a covalent crystal, or where some moments had turned over by themselves. Holes on separate anions were mostly tried only with parallel spins, so their net spin is undecided.", "known_error": "Against 60 measured levels of pairs, most of them in Si and none a deep one in an oxide, this method's HSE06 missed by 0.09 eV on average and by at most 0.42, so close levels or spins may be in the wrong order, and 14 of the 60 came out metastable or at or beyond a band's edge. Against 18 measured binding energies HSE06 missed by 0.21 eV on average and by at most 0.74, nearly always binding too strongly. Other functionals' values weren't checked against measurements. Levels in wide-gap oxides and nitrides are probably less sure, since they move with the share of exact exchange. The large cell moved about 95% of r²SCAN's levels and bindings by 0.09 eV or less, though it tends to move a layered host's further. Searching 61 defects again, with three times the random moves, found a lower state in HSE06 for 5 of them, by 0.2 to 0.5 eV, and at 7 of 183 stable charges.", "definitions": "The two parts are nearest neighbours of their kinds of site, and an interstitial lies beside its partner or on an atom beside it. A binding energy is the separate parts' energy less the pair's, so it's positive where they attract. At a fixed charge the parts share it in the cheapest way that their counted states allow, which may leave a hole (h⁺) or an electron (e⁻) to the crystal. At a given Fermi level each has its own stable charge, and electrons come and go at that level. A neutral defect is the lowest of its neutral state and its charged ones with their carriers given to the crystal, at the band's edge or self-trapped. Each charge has the lowest sites, shape and spin that were found for it, so a level may join states on unlike sites. Levels are thermodynamic. Stable charges, structures and unlabelled values are HSE06's. A level at or just beyond an edge is of a localised state, and may lie inside the real gap, above all where HSE06's is too narrow. Another functional's values are for the same charges, from its own valence band, and may lie outside its own gap. They're left out where no such state was obtained in it, or its lowest isn't counted. A state isn't counted if a carrier has over 30% of its weight spread on the far half of the atoms, so shallow, hydrogen-like levels are missing, and such a donor or acceptor shows as charged across the gap. Nor is one in which the host breaks down at an extreme charge, by joining its anions with more holes than the parts bring or by further atoms leaving their sites, though most that have a milder charge's shape do count, as do most pairs with v_O at +2. Such states weren't searched in full. A state's energy is its cell's less the perfect cell's, with its electrons exchanged at the valence band's top and no reservoir for its atoms. Its nearest atoms are in Å from its middle. An atom's moment is the spin in its share of the cell, which can be a neighbour's dangling bond's. A small v is a vacancy.", "notes_with_values_in_HSE06_unless_they_name_another_method": ["Some of these results are doubtful; see the notes after them."], "band_gap_eV": {"HSE06": 8.11, "PBE0": 8.86, "r2SCAN": 7.14}, "binding_energies": {"at_fixed_charge": [{"reaction": "C_Al(+2) + v_O(+2) → C_Al–v_O(+4)", "binding_eV": {"HSE06": 0.3, "r2SCAN": 0.2}}, {"reaction": "C_Al(+1) + v_O(+2) → C_Al–v_O(+3)", "binding_eV": {"HSE06": 0.62, "PBE0": 0.6, "r2SCAN": 0.49, "r2SCAN_in_the_large_cell": 0.44}}, {"reaction": "C_Al(+1) + v_O(0) → C_Al–v_O(+1)", "binding_eV": {"HSE06": 1.88, "PBE0": 1.87, "r2SCAN": 2.12, "r2SCAN_in_the_large_cell": 2.13}}, {"reaction": "C_Al(-1) + v_O(0) → C_Al–v_O(-1)", "doubt": "Undecided, since in HSE06 it would move by +0.3 eV with the rearranged states that aren't counted.", "binding_eV": {"HSE06": 2.51, "PBE0": 2.51, "r2SCAN": 2.88, "r2SCAN_in_the_large_cell": 2.89}}, {"reaction": "C_Al(-2) + v_O(0) → C_Al–v_O(-2)", "doubt": "Undecided, since in HSE06 it would move by +1.9 eV with the rearranged states that aren't counted.", "binding_eV": {"HSE06": 2.14, "PBE0": 2.14, "r2SCAN": 2.3, "r2SCAN_in_the_large_cell": 2.34}}, {"reaction": "C_Al(-3) + v_O(-1) → C_Al–v_O(-4)", "doubt": "Undecided, since in HSE06 it would move by +0.4 eV with the rearranged states that aren't counted.", "binding_eV": {"HSE06": 2.18, "PBE0": 2.17, "r2SCAN": 2.07, "r2SCAN_in_the_large_cell": 2.08}}], "by_fermi_level_in_HSE06": [{"fermi_level": "the valence band's top", "reaction": "C_Al(+3) + v_O(+2) + e⁻ → C_Al–v_O(+4)", "binding_eV": {"HSE06": 0.04}}, {"fermi_level": "mid-gap", "reaction": "C_Al(+1) + v_O(+1) + e⁻ → C_Al–v_O(+1)", "binding_eV": {"HSE06": 1.88}}, {"fermi_level": "the conduction band's bottom", "reaction": "C_Al(-3) + v_O(-2) → C_Al–v_O(-4) + e⁻", "doubt": "Undecided, since in HSE06 it would move by +2.9 eV with the rearranged states that aren't counted.", "binding_eV": {"HSE06": 1.93}}], "between_neutral_defects_in_HSE06": {"binding_eV": {"HSE06": 1.94}, "with_their_carriers_in_the_crystal": []}}, "stable_charges_in_HSE06": [4, 3, 1, -1, -2, -4], "charge_transition_levels": [{"transition": "(+4/+3)", "above_valence_band_eV": {"HSE06": 0.28, "r2SCAN": -0.29}, "below_conduction_band_in_HSE06_eV": 7.82}, {"transition": "(+3/+1)", "above_valence_band_eV": {"HSE06": 3.13, "PBE0": 3.5, "r2SCAN": 2.15, "r2SCAN_in_the_large_cell": 2.12}, "below_conduction_band_in_HSE06_eV": 4.98}, {"transition": "(+1/-1)", "above_valence_band_eV": {"HSE06": 4.57, "PBE0": 4.96, "r2SCAN": 3.66, "r2SCAN_in_the_large_cell": 3.65}, "below_conduction_band_in_HSE06_eV": 3.54}, {"transition": "(-1/-2)", "above_valence_band_eV": {"HSE06": 6.59, "PBE0": 6.97, "r2SCAN": 5.84, "r2SCAN_in_the_large_cell": 5.8}, "below_conduction_band_in_HSE06_eV": 1.52}, {"transition": "(-2/-4)", "above_valence_band_eV": {"HSE06": 6.92, "PBE0": 7.31, "r2SCAN": 6.24, "r2SCAN_in_the_large_cell": 6.27}, "below_conduction_band_in_HSE06_eV": 1.19}], "levels_of_metastable_charges_between": [{"transition": "(+3/+2)", "above_valence_band_eV": {"HSE06": 3.55, "r2SCAN": 2.51}, "below_conduction_band_in_HSE06_eV": 4.55}, {"transition": "(+2/+1)", "above_valence_band_eV": {"HSE06": 2.7, "r2SCAN": 1.78}, "below_conduction_band_in_HSE06_eV": 5.4}, {"transition": "(+1/0)", "above_valence_band_eV": {"HSE06": 4.69, "r2SCAN": 3.79}, "below_conduction_band_in_HSE06_eV": 3.42}, {"transition": "(0/-1)", "above_valence_band_eV": {"HSE06": 4.45, "r2SCAN": 3.53}, "below_conduction_band_in_HSE06_eV": 3.65}, {"transition": "(-2/-3)", "above_valence_band_eV": {"HSE06": 7.06, "r2SCAN": 6.54}, "below_conduction_band_in_HSE06_eV": 1.05}, {"transition": "(-3/-4)", "above_valence_band_eV": {"HSE06": 6.77, "r2SCAN": 5.95}, "below_conduction_band_in_HSE06_eV": 1.33}], "parts_alone": {"C_Al": {"stable_charges_in_HSE06": [3, 2, 1, 0, -1, -3], "charge_transition_levels": [{"transition": "(+3/+2)", "above_valence_band_eV": {"HSE06": 0.26, "PBE0": 0.63, "r2SCAN": -0.33, "r2SCAN_in_the_large_cell": -0.34}, "below_conduction_band_in_HSE06_eV": 7.85}, {"transition": "(+2/+1)", "above_valence_band_eV": {"HSE06": 0.6, "PBE0": 0.98, "r2SCAN": 0.0, "r2SCAN_in_the_large_cell": 0.03}, "below_conduction_band_in_HSE06_eV": 7.51}, {"transition": "(+1/0)", "above_valence_band_eV": {"HSE06": 4.75, "PBE0": 5.13, "r2SCAN": 3.79, "r2SCAN_in_the_large_cell": 3.77}, "below_conduction_band_in_HSE06_eV": 3.36}, {"transition": "(0/-1)", "above_valence_band_eV": {"HSE06": 5.03, "PBE0": 5.42, "r2SCAN": 4.3, "r2SCAN_in_the_large_cell": 4.29}, "below_conduction_band_in_HSE06_eV": 3.08}, {"transition": "(-1/-3)", "above_valence_band_eV": {"HSE06": 6.09, "PBE0": 6.47, "r2SCAN": 5.21, "r2SCAN_in_the_large_cell": 5.21}, "below_conduction_band_in_HSE06_eV": 2.02}], "levels_of_metastable_charges_between": [{"transition": "(-1/-2)", "above_valence_band_eV": {"HSE06": 6.22, "PBE0": 6.6, "r2SCAN": 5.25, "r2SCAN_in_the_large_cell": 5.25}, "below_conduction_band_in_HSE06_eV": 1.89}, {"transition": "(-2/-3)", "above_valence_band_eV": {"HSE06": 5.96, "PBE0": 6.34, "r2SCAN": 5.16, "r2SCAN_in_the_large_cell": 5.16}, "below_conduction_band_in_HSE06_eV": 2.15}]}, "v_O": {"stable_charges_in_HSE06": [2, 1, 0, -2], "charge_transition_levels": [{"transition": "(+2/+1)", "above_valence_band_eV": {"HSE06": 3.46, "PBE0": 3.85, "r2SCAN": 2.6, "r2SCAN_in_the_large_cell": 2.61}, "below_conduction_band_in_HSE06_eV": 4.64}, {"transition": "(+1/0)", "above_valence_band_eV": {"HSE06": 4.05, "PBE0": 4.43, "r2SCAN": 3.31, "r2SCAN_in_the_large_cell": 3.31}, "below_conduction_band_in_HSE06_eV": 4.05}, {"transition": "(0/-2)", "above_valence_band_eV": {"HSE06": 7.89, "PBE0": 8.27, "r2SCAN": 7.15, "r2SCAN_in_the_large_cell": 7.16}, "below_conduction_band_in_HSE06_eV": 0.22}], "levels_of_metastable_charges_between": [{"transition": "(0/-1)", "above_valence_band_eV": {"HSE06": 7.91, "PBE0": 8.3, "r2SCAN": 7.1, "r2SCAN_in_the_large_cell": 7.11}, "below_conduction_band_in_HSE06_eV": 0.19}, {"transition": "(-1/-2)", "above_valence_band_eV": {"HSE06": 7.86, "PBE0": 8.25, "r2SCAN": 7.21, "r2SCAN_in_the_large_cell": 7.21}, "below_conduction_band_in_HSE06_eV": 0.25}]}}, "states": [{"method": "HSE06", "charge": 5, "stable_for_fermi_levels_eV": null, "net_spin_μB": 2, "structure": "One C lies between the sites, with 3 O at 1.25 to 1.29 Å. A 6-fold site of Al is empty, 1.05 Å from the C. A 4-fold site of O is empty, 2.51 Å from the C. The two empty sites are 1.86 Å apart. Of the host's other atoms, these have drawn apart: Al–O from 1.86 to 2.43 Å. Its largest moments, in μB, are 0.79 on O, 0.62 on O and 0.33 on O.", "energy_eV": {"HSE06": 856.89}, "of_which_Kumagai_Oba_correction_eV": 3.486}, {"method": "HSE06", "charge": 4, "stable_for_fermi_levels_eV": [0.0, 0.28], "net_spin_μB": 1, "structure": "One Al lies between the sites, with 6 O at 1.81 to 2.03 Å. One C lies between the sites, with 3 O at 1.27 to 1.29 Å. A 6-fold site of Al is empty, 4.23 Å from the Al and 1.23 Å from the C. A 4-fold site of O is empty, 5.34 Å from the Al and 2.64 Å from the C. A 6-fold site of Al is empty, 1.58 Å from the Al and 1.42 Å from the C. Those two atoms are 3.00 Å apart. Its largest moments, in μB, are 0.78 on O.", "energy_eV": {"HSE06": 855.284}, "of_which_Kumagai_Oba_correction_eV": 2.014, "nearest_atoms": ["Al 0.15 0.30 2.78", "C 0.14 0.29 -0.22", "O 0.77 1.40 -0.16", "O 0.77 -0.83 -0.22", "O -1.15 0.27 -0.24", "O -0.62 1.79 2.09", "O 1.82 0.21 2.09", "O -0.76 -1.11 2.08", "O 1.89 0.46 -2.35", "O -1.36 0.36 4.11", "O 0.96 1.57 4.11", "O 0.85 -1.06 4.12", "O -0.88 1.88 -2.35", "Al 0.18 -2.60 -0.92", "Al -2.46 -1.04 -3.27", "Al 0.21 -2.56 -3.75", "O 1.48 -2.37 -2.26", "O -0.60 -3.61 -2.32", "Al 0.15 0.30 5.27", "O -1.49 -2.29 -4.40"], "next_state_found": {"method": "HSE06", "higher_by_eV": {"HSE06": 0.44}, "net_spin_μB": 1, "structure": "One C lies 0.78 Å from a 6-fold site of Al, with 3 O at 1.29 Å. A 4-fold site of O is empty, 2.55 Å from the C. Its largest moments, in μB, are 0.76 on O."}}, {"method": "HSE06", "charge": 3, "stable_for_fermi_levels_eV": [0.28, 3.13], "net_spin_μB": 0, "structure": "One Al lies between the sites, with 6 O at 1.81 to 2.03 Å. One C lies between the sites, with 3 O at 1.27 to 1.29 Å. A 6-fold site of Al is empty, 4.23 Å from the Al and 1.23 Å from the C. A 4-fold site of O is empty, 5.34 Å from the Al and 2.64 Å from the C. A 6-fold site of Al is empty, 1.58 Å from the Al and 1.42 Å from the C. Those two atoms are 3.00 Å apart.", "energy_eV": {"HSE06": 855.567}, "of_which_Kumagai_Oba_correction_eV": 1.051, "nearest_atoms": ["Al 0.15 0.30 2.78", "C 0.14 0.28 -0.23", "O 0.77 1.39 -0.15", "O -1.15 0.26 -0.21", "O 0.78 -0.83 -0.23", "O -0.62 1.79 2.09", "O 1.82 0.20 2.09", "O -0.76 -1.11 2.09", "O 1.93 0.45 -2.35", "O -0.88 1.77 -2.36", "O -1.36 0.36 4.11", "O 0.96 1.57 4.11", "O 0.85 -1.05 4.11", "Al 0.18 -2.59 -0.92", "Al -2.47 -1.03 -3.27", "Al 0.21 -2.56 -3.75", "O 1.48 -2.37 -2.26", "O -0.59 -3.61 -2.31", "Al 0.15 0.30 5.28", "O -1.49 -2.30 -4.40"], "next_state_found": {"method": "HSE06", "higher_by_eV": {"HSE06": 0.12}, "net_spin_μB": 0, "structure": "One C lies 0.82 Å from a 6-fold site of Al, with 3 O at 1.28 to 1.29 Å. A 4-fold site of O is empty, 2.58 Å from the C."}}, {"method": "HSE06", "charge": 2, "stable_for_fermi_levels_eV": null, "net_spin_μB": 1, "structure": "One C lies 0.72 Å from a 6-fold site of Al, with 3 O at 1.35 to 1.42 Å. A 4-fold site of O is empty, 2.47 Å from the C. Its largest moments, in μB, are 0.68 on C.", "energy_eV": {"HSE06": 859.12}, "of_which_Kumagai_Oba_correction_eV": 0.43}, {"method": "HSE06", "charge": 1, "stable_for_fermi_levels_eV": [3.13, 4.57], "net_spin_μB": 0, "structure": "One C lies 0.89 Å from a 6-fold site of Al, with 2 O at 1.32 to 1.33 Å. A 4-fold site of O is empty, 1.63 Å from the C.", "energy_eV": {"HSE06": 861.823}, "of_which_Kumagai_Oba_correction_eV": 0.062, "nearest_atoms": ["C -0.46 0.68 0.02", "O -1.77 0.73 0.05", "O 0.13 1.87 0.07", "Al -0.56 -2.15 0.93", "Al 1.95 -0.60 -1.48", "Al 2.02 -0.68 1.39", "O 2.54 -1.87 -0.01", "O 2.57 0.55 -0.02", "O 0.96 -2.01 2.09"], "next_state_found": {"method": "HSE06", "higher_by_eV": {"HSE06": 0.71}, "net_spin_μB": 0, "structure": "One C lies between the sites, with 2 O at 1.31 to 1.35 Å. A 6-fold site of Al is empty, 1.14 Å from the C. A 4-fold site of O is empty, 1.50 Å from the C. The two empty sites are 1.86 Å apart."}}, {"method": "HSE06", "charge": 0, "stable_for_fermi_levels_eV": null, "net_spin_μB": 1, "structure": "One C lies between the sites, with 2 O at 1.46 to 1.47 Å and 1 Al at 2.23 Å. A 6-fold site of Al is empty, 1.09 Å from the C. A 4-fold site of O is empty, 1.35 Å from the C. The two empty sites are 1.86 Å apart. Its largest moments, in μB, are 0.74 on C.", "energy_eV": {"HSE06": 866.509}, "of_which_Kumagai_Oba_correction_eV": 0}, {"method": "HSE06", "charge": -1, "stable_for_fermi_levels_eV": [4.57, 6.59], "net_spin_μB": 2, "structure": "One C lies 0.95 Å from a 4-fold site of O, with 1 O at 1.40 Å and 2 Al at 2.11 to 2.18 Å. A 6-fold site of Al is empty, 1.44 Å from the C. Its largest moments, in μB, are 1.44 on C and 0.12 on O.", "energy_eV": {"HSE06": 870.964}, "of_which_Kumagai_Oba_correction_eV": 0.278, "nearest_atoms": ["C -0.15 -0.70 0.07", "O 0.67 -0.74 -1.07", "O -0.62 2.32 0.82", "O 1.99 0.53 0.86", "O 0.90 1.99 -1.52", "Al 0.24 -2.09 1.61", "Al -2.21 -0.60 -0.66", "O -1.44 0.71 -1.58", "O -1.55 -2.19 -1.44", "Al 0.07 0.79 -2.61", "O 1.91 -2.00 0.84"], "next_state_found": {"method": "HSE06", "higher_by_eV": {"HSE06": 1.12}, "net_spin_μB": 0, "structure": "One C lies between the sites, with 2 O at 1.43 to 1.87 Å and 2 Al at 2.11 to 2.16 Å. A 6-fold site of Al is empty, 1.76 Å from the C. A 4-fold site of O is empty, 1.52 Å from the C. The two empty sites are 1.86 Å apart."}}, {"method": "HSE06", "charge": -2, "stable_for_fermi_levels_eV": [6.59, 6.92], "net_spin_μB": 1, "structure": "One C lies between the sites, with 1 O at 1.56 Å and 2 Al at 1.97 to 2.05 Å. A 6-fold site of Al is empty, 1.43 Å from the C. A 4-fold site of O is empty, 1.13 Å from the C. The two empty sites are 1.86 Å apart. Of the host's other atoms, these have drawn apart: O–Al from 1.97 to 2.59 Å, Al–O from 1.97 to 2.72 Å and Al–O from 1.97 to 2.73 Å. Its largest moments, in μB, are 0.76 on C.", "energy_eV": {"HSE06": 877.552}, "of_which_Kumagai_Oba_correction_eV": 0.796, "nearest_atoms": ["C -0.21 -0.22 0.51", "O -0.54 -1.73 0.26", "Al -2.00 0.67 1.00", "Al 0.40 -0.55 2.35", "Al 0.54 2.06 -1.27", "O 2.34 -0.77 0.23", "Al 0.53 2.20 1.55", "O 1.22 -1.96 -2.11", "O 1.24 0.71 -2.13", "O -1.11 -0.63 -2.14", "O -1.39 -0.65 2.52", "O -0.25 3.26 0.18", "O 1.87 2.07 0.15", "Al 0.46 -0.63 -3.13", "O -1.14 1.94 2.29"], "next_state_found": {"method": "HSE06", "higher_by_eV": {"HSE06": 1.09}, "net_spin_μB": 1, "structure": "One O lies 0.85 Å from a 6-fold site of Al, with 1 C at 1.17 Å, 1 Al at 2.00 Å and 4 O at 2.36 to 2.59 Å. One C lies on a 4-fold site of O, with 1 O at 1.17 Å and 2 Al at 1.94 to 2.07 Å. A 4-fold site of O is empty, 1.77 Å from the O and 2.76 Å from the C. Those two atoms are 1.18 Å apart. Of the host's other atoms, these have drawn together: Al–Al from 3.22 to 2.64 Å. Of the host's other atoms, these have drawn apart: O–Al from 1.97 to 2.66 Å. Its largest moments, in μB, are 0.44 on C and 0.28 on O."}}, {"method": "HSE06", "charge": -3, "stable_for_fermi_levels_eV": null, "net_spin_μB": 0, "structure": "One O lies 0.96 Å from a 6-fold site of Al, with 1 C at 1.25 Å and 1 Al at 1.80 Å. One C lies on a 4-fold site of O, with 1 O at 1.25 Å and 2 Al at 1.88 to 1.94 Å. A 4-fold site of O is empty, 1.69 Å from the O and 2.80 Å from the C. Those two atoms are 1.25 Å apart. Of the host's other atoms, these have drawn together: Al–Al from 3.22 to 2.62 Å. Of the host's other atoms, these have drawn apart: O–Al from 1.97 to 2.69 Å.", "energy_eV": {"HSE06": 884.613}, "of_which_Kumagai_Oba_correction_eV": 1.796}, {"method": "HSE06", "charge": -4, "stable_for_fermi_levels_eV": [6.92, 8.11], "net_spin_μB": 1, "structure": "One O lies 0.97 Å from a 6-fold site of Al, with 1 C at 1.33 Å, 1 Al at 1.77 Å and 2 O at 2.26 to 2.27 Å. One C lies on a 4-fold site of O, with 1 O at 1.33 Å and 4 Al at 1.94 to 2.26 Å. A 6-fold site of Al is empty, 3.56 Å from the O and 3.81 Å from the C. A 4-fold site of O is empty, 2.56 Å from the O and 2.57 Å from the C. The two empty sites are 1.97 Å apart. Those two atoms are 1.33 Å apart. Of the host's other atoms, these have drawn together: Al–Al from 3.50 to 2.67 Å. Of the host's other atoms, these have drawn apart: O–Al from 1.86 to 2.60 Å and Al–O from 1.86 to 2.85 Å. Its largest moments, in μB, are 0.43 on C and 0.31 on O.", "energy_eV": {"HSE06": 891.384}, "of_which_Kumagai_Oba_correction_eV": 2.988, "nearest_atoms": ["O 0.44 0.11 1.47", "C -0.30 -0.99 1.34", "Al 0.42 0.43 -0.27", "Al -1.55 1.69 -1.56", "Al -1.76 -0.95 0.05", "Al 0.69 -2.35 2.29", "Al -1.72 -0.99 2.75", "O -0.37 1.92 -2.95", "O 2.46 0.60 -2.97", "O -0.12 -1.20 -2.95", "O 1.48 -0.90 -0.77", "O 1.41 1.84 -0.68", "O 2.69 0.31 1.44", "O -0.21 2.27 1.45", "O -2.52 -2.25 1.42", "O -2.52 0.35 1.45"], "next_state_found": {"method": "HSE06", "higher_by_eV": {"HSE06": 0.45}, "net_spin_μB": 1, "structure": "One O lies 0.80 Å from a 6-fold site of Al, with 1 C at 1.34 Å and 1 Al at 1.75 Å. One C lies on a 4-fold site of O, with 1 O at 1.34 Å and 3 Al at 1.85 to 2.09 Å. A 4-fold site of O is empty, 1.61 Å from the O and 2.68 Å from the C. Those two atoms are 1.34 Å apart. Of the host's other atoms, these have drawn together: Al–Al from 3.22 to 2.67 Å. Of the host's other atoms, these have drawn apart: O–Al from 1.97 to 2.68 Å. Its largest moments, in μB, are 0.55 on C and 0.21 on O."}}], "search": {"charges_tried": [-5, -4, -3, -2, -1, 0, 1, 2, 3, 4, 5], "r2SCAN_relaxations_in_the_small_cell": 605, "r2SCAN_relaxations_in_the_main_cell": 76, "HSE06_relaxations": 40}, "host_crystal": {"lattice": "relaxed in r²SCAN", "primitive_cell_Å": ["-4.7587 0.0000 0.0000", "2.3794 -4.1212 0.0000", "-2.3794 1.3737 4.3315"], "atoms_Å": ["Al -4.7587 0.0000 1.9243", "Al 0.0000 -2.7474 2.4072", "Al -2.3794 -1.3737 0.2415", "Al -2.3794 -1.3737 4.0901", "O -3.3008 0.0000 3.2487", "O -1.4579 -2.7474 1.0829", "O -3.1083 -2.8586 3.2487", "O -1.6504 0.1112 1.0829", "O -0.7289 -1.2626 3.2487", "O -4.0298 -1.4849 1.0829"], "static_permittivity_in_r2SCAN_xx_yy_zz": [9.3, 9.3, 11.3], "supercells": {"small": {"atoms": 80, "nearest_image_Å": 9.5}, "main": {"atoms": 190, "nearest_image_Å": 12.7, "matrix": [[-2, -3, -1], [0, 2, -1], [3, 0, -1]], "k_point": [0.23, -0.23, -0.25]}, "large": {"atoms": 380, "nearest_image_Å": 16.1}}}, "notes_on_the_results": {"notes_with_values_in_HSE06_unless_they_name_another_method": ["C_Al–v_O(+4) wasn't searched in full, and its shape wasn't carried to further charges.", "C_Al–v_O(+4) fits a point charge poorly, so its correction may be off by 0.2 eV, by a rough estimate.", "C_Al–v_O(+3) fits a point charge poorly, so its correction may be off by 0.2 eV, by a rough estimate.", "C_Al–v_O(-1) is metastable: in r²SCAN the same atoms are 0.12 eV lower as another defect, which isn't counted and wasn't itself searched. There: One C lies 0.89 Å from a 4-fold site of O, with 1 O at 1.38 Å and 2 Al at 2.04 to 2.05 Å. A 6-fold site of Al is empty, 1.62 Å from the C.", "C_Al–v_O(-1) is metastable: in HSE06 the same atoms are 0.30 eV lower as another defect, which isn't counted and wasn't itself searched. There: One C lies 0.90 Å from a 4-fold site of O, with 1 O at 1.35 Å and 2 Al at 2.04 to 2.06 Å. A 6-fold site of Al is empty, 1.62 Å from the C.", "C_Al–v_O(-2) is metastable: in r²SCAN the same atoms are 2.27 eV lower as another defect, which isn't counted and wasn't itself searched. There: One Al lies between the sites, with 5 O at 1.88 to 1.95 Å and 1 C at 2.23 Å. One C lies 0.69 Å from a 4-fold site of O, with 1 O at 1.55 Å and 3 Al at 2.01 to 2.23 Å. A 6-fold site of Al is empty, 1.93 Å from the Al and 1.52 Å from the C. A 6-fold site of Al is empty, 1.93 Å from the Al and 3.86 Å from the C. The two empty sites are 3.85 Å apart. Those two atoms are 2.23 Å apart. Its largest moments, in μB, are 0.70 on C.", "C_Al–v_O(-2) is metastable: in HSE06 the same atoms are 2.06 eV lower as another defect, which isn't counted and wasn't itself searched. There: One C lies 0.74 Å from a 4-fold site of O, with 1 O at 1.57 Å and 2 Al at 1.96 to 1.97 Å. A 6-fold site of Al is empty, 1.60 Å from the C. Its largest moments, in μB, are 0.81 on C.", "C_Al–v_O(-4) is metastable: in r²SCAN the same atoms are 0.86 eV lower as another defect, which isn't counted and wasn't itself searched. There: One Al lies between the sites, with 6 O at 1.76 to 2.17 Å. One Al lies between the sites, with 4 O at 1.71 to 1.96 Å. One Al lies between the sites, with 4 O at 1.79 to 2.31 Å and 1 C at 1.98 Å. One O lies between the sites, with 1 C at 1.54 Å and 1 Al at 1.71 Å. One C lies on a 4-fold site of O, with 1 O at 1.54 Å and 4 Al at 1.92 to 2.08 Å. A 6-fold site of Al is empty, 1.66 Å from the Al, 4.33 Å from the Al and 4.49 Å from the Al. A 6-fold site of Al is empty, 2.20 Å from the Al, 1.63 Å from the Al and 2.66 Å from the Al. A 4-fold site of O is empty, 3.83 Å from the Al, 1.17 Å from the Al and 3.34 Å from the Al. A 6-fold site of Al is empty, 3.84 Å from the Al, 1.51 Å from the Al and 2.68 Å from the Al. A 6-fold site of Al is empty, 2.72 Å from the Al, 3.61 Å from the Al and 1.47 Å from the Al. Its largest moments, in μB, are 0.30 on Al and 0.28 on Al.", "C_Al–v_O(-4) has a charge correction of 3.0 eV, so its energy is less sure.", "In HSE06, for Fermi levels from 4.84 to 8.11 eV, the atoms of C_Al–v_O are lowest at the charge -3, by up to 4.13 eV, with an atom on or near another's site. That is taken as another defect and isn't counted, so the charges that are given as stable there are only metastable. There: One Al lies between the sites, with 5 O at 1.91 to 1.98 Å and 1 C at 2.00 Å. One C lies 0.47 Å from a 4-fold site of O, with 1 O at 1.91 Å and 3 Al at 1.95 to 2.00 Å. A 6-fold site of Al is empty, 2.04 Å from the Al and 3.67 Å from the C. A 6-fold site of Al is empty, 1.81 Å from the Al and 1.59 Å from the C. The two empty sites are 3.85 Å apart. Those two atoms are 2.00 Å apart.", "C_Al–v_O(-5) has a state in which atoms of the host have left their sites, which isn't counted, whether the host or a guest holds the further electrons. It would lie under the more positive charges for a Fermi level above 6.85 eV.", "C_Al–v_O(-4) has a state in which atoms of the host have left their sites, which isn't counted, whether the host or a guest holds the further electrons. It would lie under the more positive charges for a Fermi level above 6.74 eV. The state that is given lies 0.35 eV above it.", "C_Al(-2) has more of the host's atoms off their sites than at +1, so its further carriers may be held by the rearranged host as much as by the defect.", "C_Al(-3) has another spin within 0.1 eV, so its spin is undecided.", "C_Al(-3) has more of the host's atoms off their sites than at +1, so its further carriers may be held by the rearranged host as much as by the defect.", "C_Al(-5) has a state in which atoms of the host have left their sites, which isn't counted, whether the host or a guest holds the further electrons. It would lie under the more positive charges for a Fermi level above 6.60 eV.", "C_Al(-4) has a state in which atoms of the host have left their sites, which isn't counted, whether the host or a guest holds the further electrons. It would lie under the more positive charges for a Fermi level above 6.11 eV.", "v_O(-4) has a state in which atoms of the host have left their sites to take the further electrons, which isn't counted. It would lie under the more positive charges for a Fermi level above 8.07 eV."]}, "run_times": ["search of many r²SCAN relaxations, four at a time, in the small cell, 16 runs (79 to 80 atoms): 530 to 1,440 s each on 16 vCPUs (AMD EPYC, Intel Xeon).", "r²SCAN relaxation, in the main cell, 83 runs: 32 to 248 s each on 8 vCPUs (AMD EPYC, Intel Xeon).", "HSE06 band edges, in the primitive cell (10 atoms): 9 s on 32 vCPUs (AMD EPYC).", "r²SCAN band edges, in the primitive cell, 2 runs (10 atoms): 8 to 29 s each on 32 vCPUs (AMD EPYC).", "HSE06 relaxation, in the main cell, 41 runs: 5 to 17 s each on one H100.", "r²SCAN relaxation, in the large cell: 32 s on 32 vCPUs (AMD EPYC).", "r²SCAN relaxation, in the large cell, 6 runs: 5 to 10 s each on one H100.", "PBE0 relaxation, in the main cell, 7 runs: 5 to 8 s each on one H100.", "PBE0 band edges, in the primitive cell (10 atoms): 10 s on 32 vCPUs (AMD EPYC)."]}